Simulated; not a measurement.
{"formula": "V6O5F19", "space_group": "Cm", "property": "altermagnetism and spin splitting", "method": {"name": "r²SCAN+U+rVV10 (U = 1 eV on V)", "program": "dft", "known_error": "Its classing of a given order agreed with a second analysis for all 137 antiferromagnets in our tests, so it is as sure as the calculated order and structure."}, "notes": ["The remaining notes are on the crystal's structure and ground state.", "In our tests on five chlorides and bromides, the gap in r²SCAN with a U was up to 1.5 eV too narrow. We have tested no fluoride, whose gap may be several eV too narrow.", "r²SCAN+U+rVV10 can choose the wrong magnetic order, or give one to a crystal that really has none.", "A U can give moments to a compound with one d electron that really has none, as it does the metal SrVO₃, and VO₂, whose ions really pair."], "structure": {"cell": {"a": 5.469, "b": 23.8, "c": 5.479, "beta": 91.06}, "sites": [["V", "2a", 0, 0, 0], ["V", "2a", 0.4745, 0, 0.5254], ["V", "4b", 0.0445, 0.1667, 0.544], ["V", "4b", 0.4935, 0.1667, 0.0471], ["O", "2a", 0.269, 0, 0.7275], ["O", "4b", 0.2508, 0.1664, 0.7552], ["O", "4b", 0.2924, 0.1665, 0.2548], ["F", "2a", 0.2608, 0, 0.2423], ["F", "2a", 0.751, 0, 0.7349], ["F", "2a", 0.7695, 0, 0.2287], ["F", "4b", 0.0175, 0.2631, 0.962], ["F", "4b", 0.0215, 0.4035, 0.964], ["F", "4b", 0.0228, 0.072, 0.9634], ["F", "4b", 0.0236, 0.0964, 0.4597], ["F", "4b", 0.0238, 0.4292, 0.4678], ["F", "4b", 0.028, 0.2371, 0.4603], ["F", "4b", 0.2729, 0.3328, 0.2145], ["F", "4b", 0.2729, 0.333, 0.7098]], "relaxed_in": "r²SCAN+U+rVV10 (U = 1 eV on V)", "starting_structure": "a calculated one from the Materials Project"}, "values": {"is_altermagnet": false, "largest_spin_moment_within_a_sphere_μB": 0.74}, "ground_state": {"method": "r²SCAN+U+rVV10", "program": "dft", "energy_above_hull_meV_per_atom": 15, "magnetic_order": "antiferromagnetic"}, "notes_on_the_results": {"notes": ["In the calculated order, spins are opposed in all of the V1–V1 pairs at 5.47 Å and in none at 7.67 Å. An element's sites are numbered as they come in the structure. The real crystal's pattern can be another.", "It isn't an altermagnet, since a translation takes one spin's atoms to the other's, which makes the two spins' bands the same at every k-point. None of the orders that were searched is one.", "The remaining notes are on the crystal's structure and ground state.", "The crystal's relaxation began in space group P1 with 30 atoms in the primitive cell, and ended within 0.03 Å of the higher symmetry of space group Cm."]}}